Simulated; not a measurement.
{"formula": "ErFe4Al8", "space_group": "I4/mmm", "property": "surface energy and work function", "of": {"face": "(1 1 0)", "termination": "half a plane of Fe, with 2 Al at 0.98 Å beneath it as cut"}, "method": {"name": "r²SCAN on a slab", "program": "our DFT code", "known_error": "In our r²SCAN tests on four faces of Fe and Ni, work functions were 0.25 to 1.0 eV too low, and Fe's mean surface energy matched measurement; other magnets' are untested."}, "notes": ["The slab was started in the crystal's magnetic order, and no other was tried at the face.", "The surface stress is rough: in our test on one face of a metal, it went from 0.8 to 1.9 N/m with the mesh and the thickness.", "The moments are sizes, for each element's outermost atoms, however deep those lie. Each is within a sphere whose radius is about 0.4 of its atom's shortest bond, so a change in that bond at the face changes the value by that alone.", "The cut leaves half of one plane on each side, and a face that ends in a whole plane can have very different values.", "The cut breaks 32.6 Al–Al (2.76 to 3.17 Å), 26.1 Fe–Al (2.52 to 2.63 Å) and 6.5 Er–Fe (3.31 Å) bonds per nm², for the two new faces together.", "The slab is bare and stoichiometric. A learned potential (PET-OMat) chose its cut and starting positions, from which r²SCAN relaxed it. A reconstruction may have been missed, and no other thickness was tried.", "The remaining notes are on the crystal's structure and ground state.", "Er is calculated as trivalent, with its 4f electrons held in the core, so their moment and levels are left out. Its PAW file is pslibrary's, regenerated with an added f projector that was set by agreement with VASP.", "r²SCAN can give a metal moments that are too large, or that the real one lacks, and can choose the wrong order."], "structure": {"cell": {"a": 8.686, "c": 4.99}, "sites": [["Er", "2a", 0, 0, 0], ["Fe", "8f", 0.25, 0.25, 0.25], ["Al", "8i", 0.3409, 0, 0], ["Al", "8j", 0.2785, 0.5, 0]], "relaxed_in": "r²SCAN", "starting_structure": "a calculated one from the Materials Project", "slab": {"atoms": 52, "thickness_A": 12.3, "surface_cell": {"a": 4.99, "b": 12.28, "gamma": 90.0}}}, "values": {"surface_energy_J_per_m2": 2.02, "work_function_eV": 4.23, "tensile_surface_stress_averaged_over_directions_N_per_m": 0.8, "outer_atoms_move_out_from_slab_middle_A": {"Fe": -0.15}, "moment_within_spheres_of_topmost_atoms_μB": {"Fe": 2.75}, "their_moment_within_spheres_in_the_crystal_μB": {"Fe": 1.98}}, "ground_state": {"method": "r²SCAN", "program": "our DFT code", "energy_above_hull_meV_per_atom": 0, "magnetic_order_without_4f_moments": "ferromagnetic"}, "notes_on_the_results": {"notes": ["Another cut of this face gives 2.0 J/m², as the mean of its two sides."]}, "run_times": {"this_property": ["The learned potential PET-OMat, first guess at the structure, which DFT may not use (13 atoms): 8 s on 4 vCPUs (AMD EPYC).", "The learned potential PET-OMat, screening and relaxations of candidate slabs, 3 runs (at most 96 atoms): from 45 s (1 face) to 2.9 min (12 faces) on 16 vCPUs (AMD EPYC), summing to 4.6 min.", "Our DFT code, r²SCAN relaxation in a fixed cell, 5 runs (spin-polarised, cell with vacuum): from 73 s (26 atoms, 64 k-points, 5 steps) to 3.5 min (39 atoms, 36 k-points, 6 steps) on 16 vCPUs (AMD EPYC), summing to 10 min.", "Our DFT code, r²SCAN single point, 9 runs (spin-polarised): from 18 s (13 atoms, 11×11×11 k-mesh) to 3.5 min (39 atoms, 81 k-points, cell with vacuum) on 16 vCPUs (AMD EPYC), summing to 16 min.", "Together these used 8.2 vCPU-hours.", "These runs were for 5 cuts of its faces together."]}}